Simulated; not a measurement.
{"property": "capture of carriers at a defect's level", "host": "polar orthorhombic HfO₂", "formula": "HfO2", "space_group": "Pca2_1", "defect": "N on a site of O", "symbol": "N_O", "level": "(+5/+4)", "lies_on": "site 2 of O's 2 kinds (4 Hf at a mean 2.18 Å in the crystal)", "method": "Every value is calculated by DFT, and not measured, in our plane-wave PAW DFT code. Each is under its method's name: the screened hybrid HSE06; DD-r²SCAN, which is r²SCAN with a share of 1/ε∞ = 0.212 of unscreened exact exchange; the middle-range hybrid HISS; or plain r²SCAN, whose gap is too narrow. The cell has 144 sites, on r²SCAN's lattice, with one mean-value k-point and smooth cutoffs centred on 510 eV (HSE06 and HISS) and 540 eV (DD-r²SCAN and r²SCAN). Each charge's start came from a search of many sites, shapes and spins in r²SCAN and HSE06, on an earlier build. HSE06 relaxed those starts. To find two states that a downhill path joins, one charge's structure is then given the other charge and relaxed. Each method relaxed both states at those spins, and followed each along the line through the minima, with closed shells kept unpolarised. Lower electronic states were searched for at both minima's structures, and not at the other points. The points take a looser SCF tolerance than the default, which moved a test's energy by under 0.2 meV. Where the carrier leaves its orbital on the defect, the difference of the two curves is extended as a straight line. Levels have Kumagai and Oba's correction (Phys. Rev. B 89, 195205), and count from that method's own band edges. The ions beyond the cell are added, as a second vibration that a point charge displaces, to the relaxation energies, Huang–Rhys factors, light, barriers and cross-sections. Cross-sections follow Alkauskas, Yan and Van de Walle (Phys. Rev. B 90, 075202), on each method's anharmonic curves. All take HSE06's electron–phonon coupling with the bands within 26 meV of the edge, uncorrected for the cell's charge, and a point charge's Sommerfeld factor at HSE06's harmonic mean mass. That analysis is by our own code. There is no spin–orbit coupling, dispersion term, vibrational entropy or narrowing of the gap by vibrations.", "lab_check": {"result": "This kind missed most of the marks that were set before it was compared with measurements. Only its levels passed. The figures are HSE06's, mostly for Si, Ge and GaN, and no gate oxide or silicon nitride was checked.", "levels": "Passed in HSE06 and DD-r²SCAN, and missed in the other two. 55 of 57 were found, and missed by 0.13 eV on average (10% of the gap), and by up to 0.67. DD-r²SCAN's missed by 0.13, HISS's by 0.18 and r²SCAN's by 0.28. Differences within a host missed by 0.14 eV, which is 90% of their mean size, though those over 0.2 eV had the right sign in 93% of pairs. The only three in oxides (Ga₂O₃ and ZnO) were all about 0.4 eV too shallow (34 to 71% of their depth). HSE06's gaps of GaN and AlN are 8% too narrow, and the other hybrids' 5 to 16% too wide. Oxides' gaps may be further off.", "relaxation_energies": "Missed. 20 were too large by 0.17 eV on average (53% of the measured mean), as an offset and not a factor, and the other hybrids' were larger still. In GaN about 0.07 eV of that comes from how the measured ones are defined. Changes within a host were good to 28%, and those over 0.1 eV had the right sign in 96% of pairs. Ten phonon energies were 37% too low, largely as they leave out the ions beyond the cell.", "light": "Missed. All 16 energies were too low, by 0.45 eV on average (17%; DD-r²SCAN's missed by 12% and HISS's by 11%) and by up to 1.3 in ZnO, though changes over 0.2 eV within a host all had the right sign. Ten widths in GaN were within 11% on average, but their order was unreliable.", "cross_sections": "Missed badly. 30 of 44 got a value. The 16 that release under three times their relaxation energy were off by a median factor of 10, and by up to 10⁵. The other 14 were off by a median factor of about 6,000, and by up to 10¹⁰ or more, nearly all too low, as were all 7 at attractive centres.", "barriers": "Missed. The cross-sections' own had a value for only 11, which missed by 0.02 eV on average, or as much as their size. Of the 16 classical barriers on the curves, 8 were under 0.1 eV, and the rest were 0.12 to 2.3 eV. So a high barrier or a small cross-section here doesn't show that the real capture is slow."}, "known_error": "A random sample, of 69 levels of 25 defects, was repeated in HSE06 in a cell about twice as large, at one k-point. In gaps over 2 eV the levels moved by 0.3% of the gap on average, the relaxation energies by 1.5% of their mean and the barriers by 5% of theirs. In narrower gaps those were 1.3%, 7% and 27%, the last mostly in a few cases. Cross-sections typically moved under twofold, but at worst by over 10⁵ (in Ge). By the later, fuller set of those repeats, about one in nine distances between the minima, and one in seven Huang–Rhys factors, moved by 10% or more. Searching 26 crossings in all coordinates changed their barriers by about 20% of their mean, and lowered 5 by over 0.1 eV. In a small cell, VASP's HSE06 repeated 172 sums of the two relaxation energies to 0.3% of their mean in the wider gaps, and to 0.5% in the narrower. In one more it ended in another electronic state, and was 55% higher. A barrier that rests on an extended curve is rough. Searching 61 defects again, with three times the random moves, found a lower state at 7 of their 183 stable charges (4%).", "definitions": "Q is the mass-weighted distance along the straight line from the higher charge's minimum (x = 0) to the lower's (x = 1). A charge's relaxation energy is its energy at the other's structure above its own minimum. Its phonon energy is from the cell's curvature along Q about that minimum, and its Huang–Rhys factor counts the phonons in its relaxation. A barrier on the curves is the least classical energy at which the two states meet, with the carrier at its band's edge. Tunnelling or a crossing off the line can make a real activation energy far lower, and a repulsive centre's field adds to it. Marcus's is (released − λ)²/4λ, for the mean relaxation energy λ, where the two are within twofold. A capture is inverted if it releases more than the final charge's relaxation energy. Light's energies are vertical ones, between the level and that band's edge. They're given where they lie in the gap and both charges keep the carrier on the defect, and don't show that it glows. A width is at half height, for a Gaussian. It takes one vibration along the line for all those in the cell, and so is narrower than they would give wherever soft and stiff ones both take part. A cross-section is for direct capture by many phonons alone, into one final structure, and is the coefficient over √(3kT/m), with the density-of-states mass. It leaves out capture through excited or hydrogen-like states, other vibrations, Auger capture and light, so a real one can be far larger. The carrier is taken to be in its band, though many oxides trap holes by themselves. A host's atom between the sites, with an empty site beside it, has sometimes just swung aside by about 1 Å, with its bonds whole. A small v is a vacancy.", "notes_with_values_in_HSE06_unless_they_name_another_method": ["Some of these results are doubtful; see the notes after them."], "band_gap_eV": {"HSE06": 6.09, "DD-r²SCAN": 6.88, "HISS": 6.97, "r²SCAN": 4.94}, "level_above_valence_band_eV": {"HSE06": 0.21, "DD-r²SCAN": 0.43, "HISS": 0.53, "r²SCAN": -0.46}, "distance_between_the_minima_u½Å": {"HSE06": 3.29, "DD-r²SCAN": 3.26, "HISS": 3.31, "r²SCAN": 2.92}, "longest_move_of_an_atom_Å": {"HSE06": 0.18, "DD-r²SCAN": 0.17, "HISS": 0.17, "r²SCAN": 0.17}, "part_of_each_relaxation_energy_from_ions_beyond_the_cell_eV": 0.29, "states": [{"charge": 5, "net_spin_μB": 0, "structure_in_HSE06": "One N lies between the sites, with 2 O at 1.24 to 1.25 Å and 3 Hf at 2.27 to 2.77 Å. A 4-fold site of O is empty, 1.73 Å from the N. Of the host's other atoms, these have drawn together: Hf–O from 3.25 to 2.73 Å.", "relaxation_is_a_rough_one_from_an_extended_curve_in": "r²SCAN", "relaxation_energy_eV": {"HSE06": 1.18, "DD-r²SCAN": 1.24, "HISS": 1.44, "r²SCAN": 0.77}, "phonon_energy_meV": {"HSE06": 28, "DD-r²SCAN": 29, "HISS": 30, "r²SCAN": 24}, "Huang_Rhys_factor": {"HSE06": 36.0, "DD-r²SCAN": 36.0, "HISS": 41.0, "r²SCAN": 23.0}}, {"charge": 4, "net_spin_μB": 1, "structure_in_HSE06": "One N lies between the sites, with 2 O at 1.33 Å and 3 Hf at 2.23 to 2.78 Å. A 4-fold site of O is empty, 1.58 Å from the N.", "relaxation_energy_eV": {"HSE06": 1.44, "DD-r²SCAN": 1.49, "HISS": 1.59, "r²SCAN": 1.14}, "phonon_energy_meV": {"HSE06": 31, "DD-r²SCAN": 31, "HISS": 32, "r²SCAN": 29}, "Huang_Rhys_factor": {"HSE06": 41.0, "DD-r²SCAN": 42.0, "HISS": 44.0, "r²SCAN": 33.0}}], "electron_capture": {"reaction": "N_O(+5) + e⁻ → N_O(+4)", "centre": "attractive", "energy_released_eV": {"HSE06": 5.88, "DD-r²SCAN": 6.45, "HISS": 6.44, "r²SCAN": 5.39}, "barrier_rests_on_an_extended_curve_in": "HSE06 and r²SCAN", "barrier_on_the_curves_eV": {"HSE06": "over 2.5", "DD-r²SCAN": "over 2.5", "HISS": "over 2.5", "r²SCAN": "over 2.5"}, "Marcus's_barrier_eV": {"HSE06": "over 2.5", "DD-r²SCAN": "over 2.5", "HISS": "over 2.5", "r²SCAN": "over 2.5"}, "emitted_light_eV": {"HSE06": 4.44, "DD-r²SCAN": 4.96, "HISS": 4.85, "r²SCAN": 4.25}, "its_width_at_0_K_eV": {"HSE06": 0.57, "DD-r²SCAN": 0.58, "HISS": 0.59, "r²SCAN": 0.54}, "doubts_on_the_cross_section": "In HSE06 the capture releases over three times its relaxation energy, where one vibration gives far too little, and other routes usually take over. An attractive centre often captures much faster through its hydrogen-like states.", "direct_multiphonon_cross_section_at_300_K_cm²": {"HSE06": "under 1e-24", "DD-r²SCAN": "under 1e-24", "HISS": "under 1e-24", "r²SCAN": "under 1e-24"}, "in_HSE06": {"coupling_eV_per_u½Å": 0.018, "coupling_taken_at": "N_O(+4)", "Sommerfeld_factor_at_300_K": 50.0}}, "hole_capture": {"reaction": "N_O(+4) + h⁺ → N_O(+5)", "centre": "repulsive", "energy_released_eV": {"HSE06": 0.21, "DD-r²SCAN": 0.43, "HISS": 0.53, "r²SCAN": -0.46}, "Marcus's_barrier_eV": {"HSE06": 0.23, "DD-r²SCAN": 0.16, "HISS": 0.16, "r²SCAN": 0.52}, "absorbed_light_that_frees_the_carrier_eV": {"HSE06": 1.65, "DD-r²SCAN": 1.92, "HISS": 2.12, "r²SCAN": 0.69}, "doubts_on_the_cross_section": "A point charge overstates the repulsion of so heavy or weakly screened a carrier.", "direct_multiphonon_cross_section_at_300_K_cm²": {"HSE06": "under 1e-24", "DD-r²SCAN": 2.4e-23, "HISS": 2.2e-23, "r²SCAN": "under 1e-24"}, "in_HSE06": {"coupling_eV_per_u½Å": 0.037, "coupling_taken_at": "N_O(+5)", "Sommerfeld_factor_at_300_K": 2.2e-07}}, "agreement_between_methods": {"the_level_lies": {"in the gap's lower half": "HSE06, DD-r²SCAN and HISS", "outside the gap": "r²SCAN"}, "the_lower_barrier_on_the_curves_is": {"the hole's": "HSE06, DD-r²SCAN, HISS and r²SCAN"}, "the_electron's_capture_is": {"inverted": "HSE06, DD-r²SCAN, HISS and r²SCAN"}, "the_hole's_capture_is": {"not inverted": "HSE06, DD-r²SCAN, HISS and r²SCAN"}, "range_of_λ_among_the_hybrids_as_percent_of_its_mean": 15}, "atoms_in_HSE06": {"orbital_that_takes_the_carrier": "By Löwdin's projections at x = 0.5 and one k-point, which can make like atoms differ, it has 43% on N1 (mostly p), 19% on O1 (mostly p) and 14% on O2 (mostly p), and 2% on the half of the atoms that is furthest from the defect.", "bonds_and_near_distances_that_change_most_Å_from_+5_to_+4": ["Hf4–N1 2.755 → 2.536", "O3–Hf7 2.390 → 2.214", "Hf1–O1 2.534 → 2.375", "Hf6–O2 2.527 → 2.376", "O1–N1 1.237 → 1.330", "O2–N1 1.250 → 1.334"], "columns": "atom | place at x = 0, in Å from the defect's middle | move to x = 1, in Å | moments at x = 0 and 1, in μB | Bader charges likewise", "nearest_atoms": ["N1 | -0.24 0.82 0.14 | 0.09 -0.15 0.05 | 0.00 0.49 | 0.48 0.12", "O1 | -1.34 1.26 0.50 | -0.01 -0.07 -0.05 | 0.00 0.18 | -0.67 -0.83", "O2 | 0.72 1.56 0.43 | 0.05 0.06 -0.08 | 0.00 0.14 | -0.73 -0.85", "O3 | 0.38 -0.81 2.12 | 0.05 -0.08 0.14 | 0.00 0.03 | -1.40 -1.40", "Hf1 | -1.29 0.09 -1.74 | 0.03 0.05 0.07 | 0.00 0.04 | 2.70 2.71", "O4 | 0.83 -3.02 0.40 | 0.00 0.00 0.00 | 0.00 0.00 | -1.40 -1.40", "O5 | 0.42 -0.85 -2.49 | 0.00 0.01 0.00 | 0.00 0.00 | -1.40 -1.40", "Hf2 | 1.56 -2.34 -1.43 | -0.01 0.01 0.00 | 0.00 0.00 | 2.77 2.76", "O6 | -0.28 1.85 -2.08 | 0.00 0.02 -0.06 | 0.00 0.01 | -1.36 -1.37", "O7 | -2.21 -1.04 -0.20 | -0.01 -0.06 0.01 | 0.00 0.00 | -1.41 -1.42", "Hf3 | -0.95 -2.39 1.34 | 0.01 -0.01 0.01 | 0.00 0.00 | 2.78 2.78", "O8 | 2.76 -1.17 -0.10 | -0.04 0.03 -0.01 | 0.00 0.00 | -1.40 -1.40", "Hf4 | 2.10 0.07 1.38 | -0.08 0.04 -0.02 | 0.00 0.02 | 2.73 2.75", "Hf5 | -0.86 3.22 1.37 | 0.01 -0.09 -0.07 | 0.00 0.01 | 2.73 2.76", "Hf6 | 1.52 2.93 -1.53 | -0.04 -0.03 0.02 | 0.00 0.01 | 2.77 2.78", "Hf7 | 1.51 -2.21 3.70 | -0.01 0.01 -0.01 | 0.00 0.00 | 2.80 2.80"]}, "curves_in_HSE06": {"columns": "x | Q in u½Å | the cell's energy in eV above its own minimum, of N_O(+5) | of N_O(+4). Brackets mark a point that the curve leaves out, as one charge's electrons are changing their state there or before it, and a dash one that wasn't obtained.", "points": ["-1.59 | -5.21 | 2.600 | (6.722)", "-1.16 | -3.82 | 1.400 | 4.903", "-0.76 | -2.51 | 0.602 | 3.375", "-0.38 | -1.24 | 0.145 | 2.120", "0.00 | 0.00 | 0.000 | 1.150", "0.25 | 0.82 | 0.062 | 0.657", "0.50 | 1.64 | 0.243 | 0.296", "0.75 | 2.46 | 0.528 | 0.075", "1.00 | 3.29 | 0.891 | 0.000", "1.34 | 4.41 | (1.457) | 0.144", "1.70 | 5.59 | (2.052) | 0.601", "2.07 | 6.80 | (2.639) | 1.384", "2.49 | 8.17 | – | 2.303"]}, "host_crystal": {"primitive_cell_Å": ["0.0000 5.0301 0.0000", "0.0000 0.0000 5.0588", "5.2461 0.0000 0.0000"], "supercell_matrix": [[-2, 1, -1], [1, -2, -1], [-1, -2, 1]], "nearest_image_Å": 12.4, "means_over_directions_in_r²SCAN": {"optical_permittivity": 4.71, "static_permittivity": 21.6, "mean_longitudinal_optical_phonon_meV": 81}, "masses_of_one_band_and_valley_in_HSE06": {"electron": {"density_of_states": 1.9, "harmonic_mean": 1.8}, "hole": {"density_of_states": 3.5, "harmonic_mean": 1.9}}}, "notes_on_the_results": {"notes_with_values_in_HSE06_unless_they_name_another_method": ["This N_O(+5) lies 0.83 eV above the lowest that was found at that charge, and so is metastable. The level between the two charges' lowest states is at 1.04 eV from the valence band's edge.", "In N_O(+5), N has left its site.", "At the other charge's structure N_O(+5) has a lower electronic state than the one whose values are given: by 0.08 eV in DD-r²SCAN (net spin 0 μB).", "In N_O(+4), N has left its site.", "N_O(+4) is never the lowest charge (a negative U), by at least 0.05 eV: +5 and +3 are equal at 0.99 eV from the valence band's edge, though their lowest states and its own aren't all on one kind of site.", "In HSE06, DD-r²SCAN, HISS and r²SCAN the charge correction of N_O(+5) is large or fits poorly, so the level is less sure.", "In r²SCAN the level lies outside the gap, so one of the two charges would give up its carrier to a band.", "At charges of +5 and above the search for structures is much less sure in this polar host.", "With no defect, this host traps two holes in HSE06 as an O–O bond, and this level is little deeper than that, if at all. "]}, "run_times": ["HSE06 relaxation and search for lower electronic states in our DFT code, 4 runs (144 atoms): 30 to 36 s each on one H100.", "HSE06 in our DFT code: both charges' relaxations, the points of both curves, and the searches for lower electronic states (144 atoms): 256 s on one H100.", "HSE06 relaxation of the perfect supercell, and band edges in the primitive cell, in our DFT code (144 atoms): 20 s on one H200.", "HSE06 electron–phonon couplings with the band edges in our DFT code (144 atoms): 182 s on one H100.", "DD-r²SCAN in our DFT code: both charges' relaxations, the points of both curves, and the searches for lower electronic states (144 atoms): 335 s on one H100.", "DD-r²SCAN relaxation of the perfect supercell, and band edges in the primitive cell, in our DFT code (144 atoms): 23 s on one H200.", "HISS in our DFT code: both charges' relaxations, the points of both curves, and the searches for lower electronic states (144 atoms): 297 s on one H100.", "HISS relaxation of the perfect supercell, and band edges in the primitive cell, in our DFT code (144 atoms): 46 s on one H200.", "r²SCAN in our DFT code: both charges' relaxations, the points of both curves, and the searches for lower electronic states (144 atoms): 1,473 s on 32 vCPUs (AMD EPYC 9755).", "r²SCAN relaxation of the perfect supercell, and band edges in the primitive cell, in our DFT code (144 atoms): 34 s on 32 vCPUs (AMD EPYC)."]}